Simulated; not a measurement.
{"material": "amorphous SiO₂/largely crystalline HfO₂ with an oxide layer of 75% V and 25% Dy", "family": "dipole layers between amorphous silica and largely crystalline hafnia", "design": {"dopant": "V", "codopant": "Dy", "share": 25}, "added_cations_1e14_per_cm2": {"Dy": 1.81, "V": 5.44}, "method": "Learned potentials made this structure. NEP89 quenched the two films, and PET-MAD relaxed them, and then, with every mass set to 25 u, melted the middle of the stack at 5000 K, held it at 3200 K for 4.5 ps, cooled it to 1400 K in 9 ps and then to 100 K, and relaxed it. r²SCAN in our DFT code at 500 eV (PAW, Γ point, dipole correction) then relaxed it for up to 12 steps, towards 0.12 eV/Å. Atoms tagged 0 stayed where the potentials put them, and those tagged 2 moved as one body. The undoped stacks' and crystalline oxides' values were calculated beforehand in our DFT code, with the same PAW files. A threshold shift is the vacuum step of a blank, which is the same stack with a layer of HfO₂, less this stack's. The learned potential is poor for open 4f shells, so it melted Y in place of Dy, and only the DFT relaxation tells the two apart. There Dy is trivalent, with its 4f electrons held in the core, so their levels are left out of the gap.", "check_against_measurements": "This method missed its check: for six elements, differences between mean shifts were 0.32 V off, where 0.25 was allowed and predicting no change gives 0.44. That supports a large change's direction, and not its size. The other quantities are unchecked. Measured with Dy alone, in other stacks: about −0.25 V from a 1 nm cap, of which an unknown share reached the interface (Van Elshocht et al., Journal of Vacuum Science and Technology B 27, 209, 2009). No measured shift was compared for V.", "limits": "There is no silicon channel, gate metal or fixed charge, and the layer was put at the interface by hand. The potentials have no explicit long-range electrostatics. PET-MAD's energies favour large dipoles more than r²SCAN's do, so it probably exaggerates differences between layers. The slab's free faces can set its gap. The melt's height is fixed by an assumed volume for each oxide, which the added thickness mostly repeats.", "note": "This is one small glass. Its step scatters from glass to glass by 0.6 to 1.2 V, depending on the layer, so only the mean of many is a prediction. A state's shares are as our DFT code divides it among the atoms, and another division would give other shares.", "caution": "Some of these results are doubtful; see the notes after them.", "zero_of_the_shifts": "The blank only adds HfO₂ to HfO₂, which should shift nothing, yet its vacuum step lies 0.26 ± 0.05 V from that of the stack with no layer, for an unknown cause. So the zero of these shifts is unsure by about that much, and those from the blank were mostly more negative than the measured ones. This layer's mean shift is negative from the blank and positive from the stack with no layer, so the calculation doesn't show which way it moves a threshold.", "threshold_shift_of_all_cells_V": {"mean": -0.246, "standard_error": 0.07, "cells": 124, "mean_from_the_stack_with_no_layer": 0.017}, "r2SCAN": {"vacuum_step_hafnia_less_silica_eV": 0.382, "slab_gap_eV": 0.791, "highest_filled_state_shares": {"O": 0.96, "Si": 0.0, "Hf": 0.04, "V": 0.0, "Dy": 0.0}, "lowest_empty_state_shares": {"O": 0.25, "Si": 0.01, "Hf": 0.0, "V": 0.73, "Dy": 0.0}, "threshold_shift_V": -1.805, "largest_force_left_eV_per_angstrom": 0.077, "dopants": {"Dy": {"effective_coordination_number": 6.92, "oxygen_bond_angstrom": 2.325, "share_of_its_oxygens_on_Si": 0.13, "share_of_its_oxygens_on_Hf": 0.8}, "V": {"effective_coordination_number": 3.7, "oxygen_bond_angstrom": 1.713, "share_of_its_oxygens_on_Si": 0.27, "share_of_its_oxygens_on_Hf": 0.41}}, "Si_O_Si_bridges": 43, "oxygens_on_one_Si": 10, "O_O_bonds": 0}, "structure_from_the_learned_potentials": {"cell_angstrom": [10.5, 10.5, 30.0], "elements": "O O Si O O O O O O Si Si O Si Si Si O O O Si O O O Si O O O Si Si O O Si O O O Si O Si O O Si O O O O O Si O Si O Si Si O O Si Si Si O O O O O Si O O O O Si Si O O O O Hf Hf O Hf O O Hf O Hf O O Hf Hf O Hf O Hf O O O O O O Hf O O O O O Hf O Hf O O Hf Hf O O Hf O O O O O O O O O Hf O O O O Hf O O Hf Hf Hf O O Hf O Hf Hf O O O O O Hf O V O O O O O O O Dy Dy O V O O V O V V O O O V O O O O", "tags": "10000100011111010100010000011110100100011101110110011100100100010010101011121212111122212122221111112211112121212221212212112212111122222222112211111111111111111111111111", "positions_angstrom": [[5.223, 4.66, 10.259], [2.27, 1.735, 8.498], [4.449, 5.534, 6.3], [8.019, 7.15, 5.307], [8.524, 3.012, 6.532], [10.068, 5.046, 10.582], [5.318, 6.712, 5.559], [0.569, 9.319, 8.747], [6.514, 10.289, 7.798], [3.226, 0.863, 9.522], [2.087, 6.611, 12.421], [5.917, 9.037, 9.959], [10.095, 0.892, 14.015], [1.802, 9.312, 14.188], [6.81, 8.898, 8.615], [1.445, 5.399, 13.316], [5.598, 1.404, 5.934], [8.343, 9.001, 9.215], [6.651, 0.181, 6.199], [6.735, 7.722, 7.505], [9.37, 0.597, 7.951], [1.44, 9.194, 15.766], [8.494, 4.187, 7.644], [1.124, 5.967, 8.423], [9.398, 8.479, 6.998], [2.342, 7.92, 7.276], [1.857, 1.486, 6.91], [9.539, 3.536, 10.281], [4.804, 0.957, 9.881], [0.117, 2.403, 10.691], [7.855, 1.857, 12.042], [7.057, 4.287, 8.345], [1.626, 2.876, 12.758], [2.818, 5.676, 6.206], [5.484, 4.293, 8.689], [9.213, 0.111, 15.157], [4.62, 2.615, 6.432], [8.17, 0.663, 5.763], [8.886, 5.684, 7.228], [5.743, 10.465, 10.76], [1.839, 7.945, 13.297], [4.883, 8.026, 13.639], [1.88, 10.378, 6.678], [5.013, 10.134, 12.15], [5.198, 3.001, 16.215], [1.032, 5.501, 9.993], [4.791, 5.529, 7.895], [1.623, 2.746, 11.093], [4.192, 3.809, 12.418], [1.972, 9.331, 7.911], [1.638, 6.504, 6.956], [6.03, 5.624, 12.686], [0.784, 10.397, 13.523], [4.782, 5.159, 11.744], [9.27, 1.555, 6.628], [6.573, 7.714, 5.885], [1.398, 6.751, 10.953], [0.367, 1.914, 6.351], [4.869, 4.063, 5.7], [7.126, 0.727, 11.123], [4.868, 2.918, 8.034], [9.285, 6.987, 6.346], [3.149, 9.836, 8.903], [8.187, 3.113, 11.042], [9.59, 3.572, 8.672], [6.321, 9.27, 5.413], [4.804, 9.668, 13.664], [9.541, 9.507, 8.254], [2.579, 1.459, 10.906], [3.066, 2.214, 6.112], [1.998, 4.178, 10.354], [0.346, 6.641, 5.954], [4.988, 7.203, 17.549], [7.346, 9.615, 19.092], [9.389, 6.112, 18.292], [3.163, 0.63, 23.156], [3.68, 8.868, 17.798], [8.412, 9.722, 22.677], [4.958, 5.384, 20.352], [6.661, 7.317, 24.69], [9.298, 1.004, 17.104], [5.536, 1.603, 18.219], [8.296, 1.257, 18.9], [3.654, 9.126, 19.88], [10.162, 5.878, 23.167], [3.158, 4.504, 24.64], [8.416, 3.213, 24.263], [0.093, 3.003, 20.026], [4.914, 8.465, 24.261], [6.691, 5.93, 21.082], [1.414, 6.994, 22.874], [4.911, 1.749, 22.87], [4.913, 6.996, 22.872], [3.16, 9.754, 24.624], [2.802, 3.805, 14.939], [8.509, 6.072, 20.164], [8.089, 4.023, 19.7], [3.218, 1.128, 18.698], [8.064, 8.048, 19.902], [10.257, 5.746, 21.014], [10.161, 7.316, 24.69], [3.163, 5.877, 23.167], [9.192, 7.051, 15.78], [4.822, 1.591, 20.303], [2.604, 2.836, 20.511], [10.113, 0.804, 21.026], [6.662, 5.88, 23.164], [2.166, 10.152, 17.374], [10.166, 2.064, 24.683], [6.746, 1.379, 21.018], [8.413, 8.468, 24.262], [3.209, 0.411, 21.05], [8.418, 4.472, 22.684], [1.417, 1.748, 22.865], [1.408, 9.72, 22.676], [0.66, 1.062, 17.895], [6.665, 9.76, 24.633], [3.075, 5.615, 21.033], [4.918, 9.721, 22.678], [10.167, 4.506, 24.641], [1.371, 1.258, 20.043], [3.162, 2.06, 24.69], [6.09, 6.793, 15.626], [3.32, 6.109, 16.728], [4.908, 4.47, 22.684], [4.912, 3.213, 24.265], [3.474, 0.896, 16.261], [6.663, 4.507, 24.635], [1.42, 4.46, 20.576], [6.231, 1.762, 14.96], [8.652, 2.261, 20.624], [5.182, 3.5, 19.808], [8.411, 6.997, 22.872], [10.164, 0.629, 23.157], [6.662, 2.066, 24.686], [1.413, 8.464, 24.261], [6.662, 0.631, 23.158], [3.165, 7.314, 24.693], [10.162, 9.758, 24.632], [8.414, 1.748, 22.87], [8.744, 9.692, 17.532], [7.666, 1.978, 16.334], [1.415, 3.212, 24.263], [1.413, 4.468, 22.682], [4.073, 2.042, 17.314], [0.155, 2.254, 14.775], [9.62, 4.412, 13.735], [0.585, 4.83, 16.014], [4.468, 7.304, 19.593], [5.98, 10.224, 14.693], [6.458, 8.601, 17.561], [8.196, 4.614, 16.488], [7.828, 8.75, 15.76], [6.769, 3.54, 17.971], [3.295, 9.917, 14.106], [0.569, 4.062, 14.201], [4.314, 1.754, 13.99], [5.785, 5.558, 18.354], [2.193, 4.917, 17.088], [5.408, 10.039, 19.759], [6.173, 6.925, 13.91], [9.449, 5.665, 16.671], [1.58, 5.318, 18.576], [2.951, 3.455, 17.543], [1.742, 9.634, 19.318], [3.277, 2.98, 13.608], [3.631, 6.282, 11.967], [7.52, 7.811, 13.655], [9.189, 1.228, 12.719], [6.941, 2.382, 13.265]]}, "structure_after_r2SCAN": {"cell_angstrom": [10.5, 10.5, 30.0], "elements": "O O Si O O O O O O Si Si O Si Si Si O O O Si O O O Si O O O Si Si O O Si O O O Si O Si O O Si O O O O O Si O Si O Si Si O O Si Si Si O O O O O Si O O O O Si Si O O O O Hf Hf O Hf O O Hf O Hf O O Hf Hf O Hf O Hf O O O O O O Hf O O O O O Hf O Hf O O Hf Hf O O Hf O O O O O O O O O Hf O O O O Hf O O Hf Hf Hf O O Hf O Hf Hf O O O O O Hf O V O O O O O O O Dy Dy O V O O V O V V O O O V O O O O", "tags": "10000100011111010100010000011110100100011101110110011100100100010010101011121212111122212122221111112211112121212221212212112212111122222222112211111111111111111111111111", "positions_angstrom": [[5.215, 4.582, 10.246], [2.27, 1.735, 8.498], [4.449, 5.534, 6.3], [8.019, 7.15, 5.307], [8.524, 3.012, 6.532], [10.145, 5.0, 10.588], [5.318, 6.712, 5.559], [0.569, 9.319, 8.747], [6.514, 10.289, 7.798], [3.27, 0.859, 9.491], [2.163, 6.432, 12.429], [5.907, 9.02, 9.942], [10.204, 0.677, 13.923], [1.909, 9.15, 14.103], [6.81, 8.898, 8.615], [1.49, 5.228, 13.284], [5.598, 1.404, 5.934], [8.344, 8.996, 9.208], [6.651, 0.181, 6.199], [6.735, 7.722, 7.505], [9.37, 0.597, 7.951], [1.534, 9.035, 15.666], [8.494, 4.187, 7.644], [1.124, 5.967, 8.423], [9.398, 8.479, 6.998], [2.342, 7.92, 7.276], [1.857, 1.486, 6.91], [9.596, 3.502, 10.281], [4.857, 0.961, 9.799], [0.183, 2.362, 10.646], [7.942, 1.75, 11.992], [7.057, 4.287, 8.345], [1.723, 2.769, 12.721], [2.818, 5.676, 6.206], [5.484, 4.293, 8.689], [9.382, -0.171, 15.05], [4.62, 2.615, 6.432], [8.17, 0.663, 5.763], [8.886, 5.684, 7.228], [5.785, 10.478, 10.704], [1.919, 7.763, 13.279], [5.162, 7.95, 13.295], [1.88, 10.378, 6.678], [5.053, 10.224, 12.097], [5.407, 2.778, 16.151], [1.1, 5.449, 9.982], [4.791, 5.529, 7.895], [1.685, 2.693, 11.067], [4.38, 3.651, 12.465], [1.972, 9.331, 7.911], [1.638, 6.504, 6.956], [6.219, 5.512, 12.548], [0.928, 10.24, 13.389], [4.887, 5.02, 11.77], [9.27, 1.555, 6.628], [6.573, 7.714, 5.885], [1.531, 6.661, 10.942], [0.367, 1.914, 6.351], [4.869, 4.063, 5.7], [7.212, 0.678, 11.0], [4.868, 2.918, 8.034], [9.285, 6.987, 6.346], [3.149, 9.836, 8.903], [8.269, 3.051, 11.049], [9.59, 3.572, 8.672], [6.321, 9.27, 5.413], [4.941, 9.548, 13.546], [9.541, 9.507, 8.254], [2.649, 1.414, 10.883], [3.066, 2.214, 6.112], [2.061, 4.114, 10.312], [0.346, 6.641, 5.954], [5.203, 6.884, 17.437], [7.473, 9.385, 19.102], [9.604, 5.949, 18.219], [3.396, 0.099, 22.945], [3.813, 8.484, 17.668], [8.646, 9.19, 22.466], [5.201, 4.95, 20.112], [6.895, 6.785, 24.479], [9.524, 0.797, 16.984], [5.844, 1.12, 17.981], [8.56, 1.406, 18.633], [3.759, 8.665, 19.766], [10.396, 5.346, 22.956], [3.392, 3.972, 24.43], [8.649, 2.682, 24.052], [0.31, 2.634, 19.923], [5.147, 7.933, 24.05], [6.881, 5.536, 20.893], [1.647, 6.462, 22.664], [5.144, 1.217, 22.659], [5.146, 6.464, 22.661], [3.394, 9.222, 24.413], [2.872, 3.611, 14.942], [8.731, 5.819, 20.089], [8.345, 3.816, 19.608], [3.461, 0.832, 18.587], [8.169, 7.791, 19.83], [10.499, 5.344, 20.839], [10.394, 6.784, 24.479], [3.396, 5.345, 22.956], [9.334, 6.866, 15.716], [5.044, 1.129, 20.167], [2.826, 2.447, 20.361], [10.271, 0.405, 20.805], [6.895, 5.349, 22.953], [2.395, 9.876, 17.254], [10.4, 1.532, 24.473], [7.064, 0.683, 20.686], [8.646, 7.936, 24.051], [3.401, -0.014, 20.875], [8.651, 3.941, 22.473], [1.65, 1.216, 22.654], [1.641, 9.188, 22.466], [0.895, 0.771, 17.765], [6.898, 9.228, 24.422], [3.327, 5.169, 20.823], [5.151, 9.189, 22.467], [10.401, 3.974, 24.43], [1.57, 0.879, 19.945], [3.396, 1.529, 24.479], [6.212, 6.728, 15.428], [3.537, 5.777, 16.596], [5.142, 3.938, 22.474], [5.145, 2.681, 24.054], [3.734, 0.597, 16.154], [6.896, 3.975, 24.424], [1.662, 4.087, 20.37], [6.386, 1.565, 14.901], [8.927, 2.036, 20.508], [5.486, 3.012, 19.614], [8.644, 6.465, 22.662], [10.398, 0.097, 22.946], [6.896, 1.535, 24.475], [1.646, 7.932, 24.051], [6.896, 0.099, 22.948], [3.398, 6.782, 24.482], [10.395, 9.226, 24.421], [8.647, 1.216, 22.66], [8.829, 9.567, 17.523], [7.912, 1.766, 16.098], [1.649, 2.681, 24.052], [1.646, 3.937, 22.471], [4.361, 1.686, 17.254], [0.275, 2.024, 14.704], [9.688, 4.166, 13.677], [0.709, 4.582, 15.924], [4.65, 6.891, 19.441], [6.112, 10.041, 14.595], [6.642, 8.291, 17.526], [8.383, 4.431, 16.436], [7.964, 8.552, 15.738], [7.094, 3.159, 17.866], [3.435, 9.662, 14.04], [0.639, 3.86, 14.172], [4.351, 1.56, 13.947], [5.985, 5.185, 18.17], [2.44, 4.557, 16.931], [5.453, 9.625, 19.572], [6.407, 6.844, 13.726], [9.631, 5.486, 16.608], [1.738, 4.978, 18.388], [3.227, 3.153, 17.472], [1.915, 9.325, 19.164], [3.378, 2.817, 13.59], [3.712, 6.09, 12.036], [7.781, 7.692, 13.552], [9.261, 1.07, 12.656], [6.984, 2.24, 13.18]]}, "notes_on_the_results": {"known_limit": "Where our DFT code holds a lanthanide's 4f shell in the core, it uses pslibrary's PAW files with an added f projector. That projector was set by agreement with VASP, so a repeat in VASP isn't wholly independent. "}, "run_times": ["melt and quench of 2 cells with the learned potential PET-MAD, 64 runs (170 atoms): 2,067 to 5,485 s each on 4 vCPUs (AMD EPYC, Intel Xeon).", "r²SCAN relaxation in our DFT code, 127 runs (170 atoms): 118 to 1,572 s each on 16 vCPUs (AMD EPYC, Intel Xeon).", "HSE06 single point in our DFT code, 4 runs (170 atoms): 917 to 1,765 s each on 16 vCPUs (AMD EPYC, Intel Xeon)."]}